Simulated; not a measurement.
{"molecule": "ScCl3(NHMe2)", "what": "The cross section and rate for the ionisation of trichloro(dimethylamine)scandium by electrons, with its polarisability, in the gas", "formula": "C2H7Cl3NSc", "ligands": {"NHMe2": "dimethylamine"}, "about": "Each species is calculated as one molecule in vacuum, in its lowest form found. Molecules are chosen to fill series, and some have never been made.", "series": ["The ions of MCl3(NHMe2), in the gas", "The ions of ScCl3L (L neutral), in the gas"], "method": {"structure": "The lowest form found of the neutral, a singlet, from starts that the learned potential OrbMol-v2 proposed. It was relaxed in ωB97X-D3(BJ), in PySCF.", "cross_section": "The binary-encounter-Bethe (BEB) model of Kim and Rudd (Phys. Rev. A 50, 3954), a formula with no fitted constant, on the binding and kinetic energies of Hartree–Fock orbitals from PySCF 2.15.1. Those are in def2-TZVP. The level with the largest share (95%) of the orbital that ωB97X-D3(BJ)'s ion lacks is moved to ωB97M-V's vertical ionisation energy, as is any that lies above that, and the others keep Hartree–Fock's energies, which are often too deep. The rates depend strongly on those levels, so they're rougher than the peak. It's the total over all the ions that a collision gives, but leaves out excitation followed by autoionisation. Orbitals of like energies are listed together. Atoms beyond Ne have that basis uncontracted, and SBKJC core potentials, after Huo and Kim (Chem. Phys. Lett. 319, 576). Ionisation from those cores is left out.", "on_G₀W₀'s_levels": "The same sum, on ωB97X-D3(BJ)'s orbitals in that basis, with their binding energies from PySCF's G₀W₀ (density-fitted, by analytic continuation), and with no level moved. Each estimates a band of the photoelectron spectrum, without spin–orbit coupling, though beyond about 20 eV a real band often breaks up into satellites. Levels that DFT puts deeper than 40 eV only keep DFT's energies, and are marked so. A level's make-up is Löwdin's, in the free atoms' orbitals.", "dipole_and_polarisability": "ωB97M-V without its VV10 term, in PySCF, with all electrons in x2c-TZVPPall and diffuse functions. The polarisability is the electronic part alone, from the dipole in small static fields."}, "checks_against_measurements": ["On 1 measured peak cross section of a transition metal's compound, BEB on Hartree–Fock's levels is off by 0.30 Å² (2.0%), but that is too few to judge. BEB on G₀W₀'s levels is off by 9.7%.", "The rates, and the cross sections away from the peak, aren't checked.", "On 23 measured first photoelectron bands of transition metals' compounds (mostly closed shells), G₀W₀ is off by a mean of 0.25 eV (2.6%) and at most 0.7 eV, which passes the limit of 5% that was set beforehand. Their deeper levels aren't checked.", "On 16 measured polarisabilities (of hydrides, halides, three metallocenes and OsO4), ωB97M-V is off by a mean of 0.31 Å³ (3.6%), which passes the limit of 6% that was set beforehand, as do its trends. It had no case like this one, so this counts as unchecked."], "vertical_ionisation_energy_eV": {"ωB97M-V": 10.89, "PBE0-D3(BJ)": 10.35, "r²SCAN-D4": 10.08, "B2GP-PLYP-D3(BJ)": 10.72, "CCSD(T)": 10.99}, "Hartree–Fock_orbitals_[binding_eV,kinetic_eV,electrons]": [[11.8, 23.2, 2, "moved to the ionisation energy"], [12.2, 22.6, 6], [12.5, 22.1, 4], [13.0, 27.1, 4], [13.4, 38.6, 2], [13.7, 26.7, 2], [15.6, 32.7, 4], [16.3, 27.7, 2], [17.9, 35.0, 2], [18.7, 29.1, 2], [20.0, 32.3, 2], [25.1, 37.8, 2], [27.4, 37.0, 2], [28.4, 15.7, 6], [34.9, 47.6, 2], [45.5, 56.8, 6], [73.2, 32.6, 2], [307.5, 435.9, 4], [425.7, 601.9, 2]], "BEB_cross_section_Å²": {"12 eV": 0.143, "15 eV": 2.31, "20 eV": 6.84, "30 eV": 13.2, "50 eV": 18.5, "70 eV": 19.6, "100 eV": 19.1, "200 eV": 15.1, "500 eV": 8.8, "1000 eV": 5.32}, "its_peak": {"eV": 74, "Å²": 19.6}, "BEB_rate_coefficient_for_Maxwellian_electrons_m³_per_s": {"kT = 2 eV": {"value": 3e-16, "with_the_methods'_highest_and_lowest_ionisation_energies": [2.9e-16, 3.5e-16]}, "kT = 3 eV": {"value": 3.1e-15, "with_the_methods'_highest_and_lowest_ionisation_energies": [3e-15, 3.4e-15]}, "kT = 5 eV": {"value": 2.3e-14, "with_the_methods'_highest_and_lowest_ionisation_energies": [2.3e-14, 2.4e-14]}, "kT = 10 eV": {"value": 1.3e-13, "with_the_methods'_highest_and_lowest_ionisation_energies": [1.3e-13, 1.3e-13]}}, "on_G₀W₀'s_levels": {"G₀W₀_levels_[binding_eV,kinetic_eV,electrons,make-up]": [[11.1, 23.6, 2, "100% Cl 3p"], [11.5, 23.2, 6, "94% Cl 3p"], [11.7, 23.0, 4, "90% Cl 3p"], [12.1, 28.7, 4, "86% Cl 3p"], [12.2, 43.2, 2, "51% N 2p"], [12.7, 24.6, 2, "82% Cl 3p"], [14.8, 33.0, 4, "49% C 2p, 35% H 1s"], [15.4, 28.2, 2, "60% C 2p, 36% H 1s"], [16.8, 36.3, 2, "45% C 2p, 31% N 2p"], [17.3, 29.0, 2, "47% C 2p, 24% N 2p"], [18.6, 33.2, 2, "36% N 2p, 32% C 2p"], [22.7, 38.7, 2, "35% H 1s, 28% C 2s"], [23.7, 15.9, 6, "90% Cl 3s"], [24.4, 38.1, 2, "47% C 2s, 29% H 1s"], [30.2, 48.4, 2, "48% N 2s"], [39.6, 56.2, 6, "98% Sc 3p"], [62.7, 32.2, 2, "98% Sc 3s", "DFT's"], [281.4, 435.5, 4, "99% C 1s", "DFT's"], [394.5, 601.4, 2, "100% N 1s", "DFT's"]], "BEB_cross_section_Å²": {"12 eV": 0.358, "15 eV": 3.35, "20 eV": 8.51, "30 eV": 15.6, "50 eV": 21.2, "70 eV": 22.2, "100 eV": 21.4, "200 eV": 16.7, "500 eV": 9.69, "1000 eV": 5.84}, "its_peak": {"eV": 71, "Å²": 22.2}, "BEB_rate_coefficient_for_Maxwellian_electrons_m³_per_s": {"kT = 2 eV": 4.4e-16, "kT = 3 eV": 4.2e-15, "kT = 5 eV": 2.9e-14, "kT = 10 eV": 1.6e-13}, "agreement": "Its first level, at 11.06 eV, is 2% above ωB97M-V's vertical ionisation energy without its spin–orbit shift. Its peak is 13% above that on Hartree–Fock's levels, and its rate at kT = 3 eV is 36% above theirs."}, "in_ωB97M-V": {"dipole_moment_D": 5.94, "mean_polarisability_Å³": 16.3}, "atoms_in_ωB97X-D3(BJ)_Å": "Sc 0.000 0.000 0.000; Cl 1.353 -1.370 1.266; Cl -2.146 -0.693 -0.464; Cl 0.350 2.273 0.089; C 0.752 -1.812 -2.375; N 0.906 -0.390 -1.996; C 2.318 0.050 -2.028; H 1.187 -2.006 -3.370; H 1.268 -2.433 -1.630; H -0.314 -2.075 -2.379; H 0.375 0.179 -2.652; H 2.373 1.119 -1.783; H 2.881 -0.516 -1.273; H 2.766 -0.128 -3.020", "run_times": ["ωB97X-D3(BJ) relaxations of a neutral species, with its vibrations, and its single points in four functionals and with spin–orbit coupling, and its ions at that structure, its Hartree–Fock orbitals and its dipole in small fields, in PySCF (14 atoms): 1,031 s on 8 vCPUs (AMD EPYC).", "ωB97X-D3(BJ) single points of a neutral and its cation, with the neutral's Hartree–Fock orbitals and G0W0 levels, in PySCF (14 atoms): 147 s on 8 vCPUs (Intel Xeon)."]}